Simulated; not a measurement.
{"subject": "Diffusion of one Ru adatom on Ta(110) with Ni in a quarter of its top layer", "series": ["Adatoms on Ta(110) with Ni in a quarter of its top layer, in which the adatom changes", "Ru adatoms on Ta(110), with a solute in a quarter of its top layer, in which the solute changes"], "substrate": "The cell has Ni₄Ta₆₀ and one adatom, in 11.37 × 11.37 Å at 109°, and is 22.4 Å high. It was cut from the bcc crystal (a = 3.281 Å in PBEsol), with close-packed rows along x, and its lowest 32 atoms are held. The added element's arrangement is a chosen model, p(2×2), and wasn't compared with others, such as mixed, clustered or misfitted ones. The clean slab was relaxed in each semilocal method, also from one random shake, which found nothing lower by over 0.02 eV. No other reconstruction was tried, whatever the real face does.", "method": {"PBEsol": "Plane-wave PAW in the DFT code, with a cutoff of 420 eV (the middle of a smooth one), 3 × 3 k-points centred on Γ, Gaussian smearing of 0.15 eV extrapolated to zero, and a dipole correction. Sites and saddles were run without spin, unless a test of each found a lower magnetic state. Each site and saddle is converged to 0.03 eV/Å on DFT's own forces, and each saddle's DFT curvature along its path is negative or nearly zero, unless a doubt says otherwise. Forces had an SCF tolerance of 1e-6 eV an atom, which is looser than the default. Each energy had the default, and the program's search for lower electronic states. In a magnetic slab that search keeps the order of the slab's moments.", "r²SCAN+rVV10": "Converged in the same way at its own lattice constant (+0.4%), with a cutoff of 510 eV. Its points began at PBEsol's, and it had no search of its own for other sites or paths.", "RPBE": "Converged in the same way at its own lattice constant (+1.8%), with a cutoff of 420 eV. Its points began at PBEsol's, and it had no search of its own for other sites or paths.", "search": "The learned potential PET-OMat-S v1.0.0 and then PET-OMAD-S v1.0.0, corrected to this case's 25 PBEsol points, proposed the structures. From 13 unlike places it found 2 sites and traced 5 paths between sites, and 5 exchanges with one surface atom, of which DFT followed the lowest if it came within about 0.6 eV of the hops. Every energy here is DFT's, but which sites a saddle joins, and the stability of each point in other directions, rest on that corrected potential.", "left_out": "The energies have no zero-point or thermal part, and no spin–orbit coupling. The cell is neutral, and the surface has no defects but those named."}, "known_errors": ["No measurement on a strained, capped, alloyed or partly covered metal was compared. Against 87 measured barriers on flat faces, mostly of metals, r²SCAN+rVV10's median error is 26% (0.08 eV), more often too high than too low, which misses our mark of 20%. Between cases that share an adatom or a substrate and differ by over 0.1 eV, it has the right order in 169 of 186 pairs, with a mean error of 47% of the mean difference. The measurements have errors too, and those of different laboratories sometimes differ severalfold. On the 67 that all three have, the median errors are 25% in r²SCAN+rVV10, 26% in PBEsol and 19% in RPBE.", "Against 26 measured adsorption energies of metal atoms, nearly all on metals, r²SCAN+rVV10's median error is 26% (0.53 eV; always guessing the measured median gives 15%), and it binds too strongly in 21. That misses our mark of 10%.", "A harder search from other starts, begun on another potential, was made for 24 random cases of this sort. It changed none of 31 barriers by over 0.03 eV, and 2 more had a value in only one of the searches. Rearranged structures are only met by chance, and it met one over 0.1 eV below the usual search's lowest in 1 of those cases. In one its lowest site was 1.6 eV (20%) higher.", "In 15 random cases on flat metals, two more layers with a finer k-mesh and more vacuum changed barriers by a mean of 0.01 eV (2% of their mean size) and at most 0.03 eV, and adsorption energies by a mean of 0.04 eV (1% or less of their mean size) and at most 0.14 eV. In 1 case the larger cell gave no barrier. In one more the two cells' lowest sites were unlike structures, 2.8 eV apart.", "In 11 random cases on flat metals, a wider cell changed barriers by a mean of 0.01 eV (3% of their mean size) and at most 0.07 eV, and adsorption energies by a mean of 0.04 eV (1% of their mean size) and at most 0.11 eV. In one more the two cells' lowest sites were unlike structures, 1.1 eV apart."], "meanings": "An adsorption energy is from the clean slab and the free atom, and is negative where the atom binds. A barrier for hopping is the highest saddle on the lowest route that was found from the adatom's lowest site to a copy of it, less that site's energy. A structure counts as rearranged, and not as a site, if an atom of the slab has left its place, or if the adatom lies over 2 Å below where it would touch the slab from above (by covalent radii). In an exchange the adatom takes a surface atom's place, and that atom becomes the adatom. Its barrier also counts from the lowest site.", "doubts": ["Some of these results are doubtful; see the notes after them."], "energies_eV": {"barrier for hopping, in the easiest direction": {"PBEsol": 1.16, "r²SCAN+rVV10": 1.168, "RPBE": 0.947}, "barrier for exchange with a surface atom": {"PBEsol": 0.168, "r²SCAN+rVV10": 0.172, "RPBE": 0.258}, "adsorption energy": {"PBEsol": -7.482, "r²SCAN+rVV10": -6.619, "RPBE": -6.015}}, "agreement_between_methods": ["The barrier for hopping spans 0.221 eV among these 3 methods, or 20% of their mean size.", "The adsorption energy spans 1.467 eV among these 3 methods, or 22% of their mean size.", "Of the easiest hop and exchange, exchange is lower in PBEsol, r²SCAN+rVV10 and RPBE.", "They agree on the sign of each energy that more than one of them gives."], "rates_per_second": {"about": "At 25, 100, 250 and 400 °C, for crossing one copy of that saddle from the site that its barrier counts from, by transition-state theory with no tunnelling or recrossing. Every method takes PBEsol's prefactors, which treat the adatom alone, on a held slab, as a quantum harmonic oscillator. The prefactors haven't been checked against measurements, and an error of 0.1 eV in a barrier changes a rate 49-fold at 25 °C and 5.6-fold at 400 °C.", "hopping, in the easiest direction": {"prefactor": "3.0e12, 3.0e12, 3.0e12, 3.0e12 (from vibrations of 3.5, 4.3 and 5.6 THz at the site, and 4.1 and 6.8 THz across the saddle)", "PBEsol": "7.5e-8, 6.5e-4, 2.0e1, 6.3e3", "r²SCAN+rVV10": "5.5e-8, 5.1e-4, 1.7e1, 5.5e3", "RPBE": "3.0e-4, 4.9e-1, 2.3e3, 2.5e5", "fastest_over_slowest": "5.4e3, 9.7e2, 1.3e2, 45"}, "exchange with a surface atom": {"prefactor": "3.0e12, 3.0e12, 3.0e12, 3.0e12 (assumed to be that for hopping in the easiest direction, so these rates may be tenfold off or more)", "note": "The barrier is under 3 kT from 400 °C in PBEsol and r²SCAN+rVV10. The motion is then no longer by separate hops, and the rate is only a scale.", "PBEsol": "4.4e9, 1.6e10, 7.3e10, 1.7e11", "r²SCAN+rVV10": "3.8e9, 1.4e10, 6.7e10, 1.6e11", "RPBE": "1.3e8, 9.9e8, 9.9e9, 3.6e10", "fastest_over_slowest": "33, 16, 7.4, 4.7"}}, "routes_in_PBEsol": {"barrier for hopping, in the easiest direction": "Routes of this height span the whole plane. On the corrected potential one of them has 2 moves, of 2.5 and 3.3 Å, and advances by (1.9, -5.4) Å.", "barrier for exchange with a surface atom": "On the corrected potential the Ni atom that is pushed out ends 3.2 Å from where the adatom was."}, "sites_and_saddles_in_PBEsol": {"lowest site": {"place": "a long bridge (the lattice's own site)", "nearest_neighbours_A": "1 Ta at 2.39, 1 Ni at 2.44, 2 Ta at 2.53", "height_over_the_clean_slab's_outermost_atom_A": 1.21, "most_displaced_atom_of_the_slab": "Ta, by 0.40 Å", "adatom's_Bader_charge_e": -0.84, "adatom's_Hirshfeld_moment_muB": 0.0, "change_in_the_work_function_eV": -0.1, "atoms_around_the_adatom_A": "Ru 0.00 0.00 0.00; Ta -1.20 -1.69 -1.19; Ni 1.15 1.63 -1.39; Ta -1.86 1.24 -1.19; Ta 1.79 -1.34 -1.19; Ta -0.01 -0.01 -3.25"}, "saddle of the hop": {"energy_over_the_lowest_site_eV": 1.16, "place": "a short bridge", "nearest_neighbours_A": "1 Ta at 2.33, 1 Ta at 2.34", "height_over_the_clean_slab's_outermost_atom_A": 1.78, "most_displaced_atom_of_the_slab": "Ta, by 0.15 Å", "adatom's_Bader_charge_e": -0.7, "adatom's_Hirshfeld_moment_muB": 0.0, "change_in_the_work_function_eV": -0.13, "adatom's_rough_share_of_the_motion_along_the_path": 0.87, "atoms_around_the_adatom_A": "Ru 0.00 0.00 0.00; Ta -0.67 1.37 -1.76; Ta 0.30 -1.46 -1.80; Ni 2.16 1.35 -1.99; Ta -2.50 -1.27 -1.70; Ta 3.12 -1.31 -1.77; Ta 1.26 0.04 -3.98"}, "saddle of the exchange": {"energy_over_the_lowest_site_eV": 0.168, "nearest_neighbours_A": "1 Ni at 2.32, 1 Ta at 2.49, 1 Ta at 2.50, 2 Ta at 2.59", "height_over_the_clean_slab's_outermost_atom_A": 0.25, "most_displaced_atom_of_the_slab": "Ni, by 1.42 Å, with its neighbours 1 Ru at 2.32, 1 Ta at 2.45, 2 Ta at 2.51, 1 Ta at 2.53 Å", "adatom's_Bader_charge_e": -1.01, "adatom's_Hirshfeld_moment_muB": 0.0, "change_in_the_work_function_eV": 0.16, "adatom's_rough_share_of_the_motion_along_the_path": 0.23, "atoms_around_the_adatom_A": "Ru 0.00 0.00 0.00; Ni 1.34 1.89 0.16; Ta -1.44 -2.03 -0.14; Ta -0.39 -0.55 -2.40; Ta -2.48 0.73 -0.21; Ta 1.51 -2.09 -0.21; Ta -1.26 2.19 -2.34; Ta 2.49 -0.45 -2.34; Ta 1.60 2.27 -2.33; Ta -0.22 3.82 -0.21; Ta 3.68 1.06 -0.21; Ta -3.20 -0.53 -2.46; Ta 0.57 -3.20 -2.46"}, "end of the exchange": {"nearest_neighbours_A": "1 Ni at 2.43, 1 Ta at 2.57, 1 Ta at 2.69, 2 Ta at 2.73, 2 Ta at 2.82", "height_over_the_clean_slab's_outermost_atom_A": -0.12, "most_displaced_atom_of_the_slab": "Ni, by 2.42 Å, with its neighbours 1 Ta at 2.41, 1 Ru at 2.43, 2 Ta at 2.65 Å", "place": "in the place of the atom that it pushed out", "adatom's_Bader_charge_e": -1.1, "adatom's_Hirshfeld_moment_muB": 0.0, "change_in_the_work_function_eV": -0.01, "atoms_around_the_adatom_A": "Ru 0.00 0.00 0.00; Ni 1.01 1.44 1.68; Ta -0.86 -1.22 -2.09; Ta 1.02 1.44 -2.04; Ta -2.72 0.13 0.13; Ta 1.03 -2.52 0.13; Ta 2.81 0.20 0.17; Ta -0.75 2.71 0.17; Ta -1.81 -2.55 0.11; Ta 2.00 -1.23 -2.08; Ta -1.83 1.47 -2.08; Ta 2.09 2.95 0.14"}, "other site 1": {"energy_over_the_lowest_site_eV": 0.299, "place": "0.2 Å from a threefold site", "nearest_neighbours_A": "2 Ta at 2.42, 1 Ta at 2.47", "height_over_the_clean_slab's_outermost_atom_A": 1.7, "most_displaced_atom_of_the_slab": "Ta, by 0.16 Å", "adatom's_Bader_charge_e": -0.82, "adatom's_Hirshfeld_moment_muB": 0.0, "change_in_the_work_function_eV": -0.1, "atoms_around_the_adatom_A": "Ru 0.00 0.00 0.00; Ta -0.49 -1.63 -1.71; Ta 1.38 1.01 -1.71; Ta -1.53 1.08 -1.61; Ni 2.36 -1.67 -1.92; Ta 0.45 -0.32 -3.96"}}, "clean_surface": {"work_function_eV": {"PBEsol": 4.45, "r²SCAN+rVV10": 4.49, "RPBE": 4.2}, "top_layer's_d_band_centre_from_the_Fermi_level_eV": {"PBEsol": {"Ni": -1.57, "Ta": 1.0}}, "largest_Hirshfeld_moment_of_an_atom_muB": {"PBEsol": 0.0, "r²SCAN+rVV10": 0.17, "RPBE": 0.0}}, "free_atom": {"moment_muB": {"PBEsol": 4.0, "r²SCAN+rVV10": 4.0, "RPBE": 4.0}}, "notes_on_the_results": {"doubts": ["For the other site 1, the program warned in r²SCAN+rVV10 that it couldn't confirm the electronic state as the lowest.", "The clean slab is magnetic in r²SCAN+rVV10 (up to 0.17 μB on an atom), but not in PBEsol and RPBE. That magnetism may be an error of the functional, which its values then carry."]}, "run_times": ["r²SCAN+rVV10 relaxation of a bulk metal in the DFT code (1 atoms): 12 s on 8 vCPUs (AMD EPYC).", "r²SCAN+rVV10 relaxation of a clean slab (64 atoms): 3,239 s on 16 vCPUs (AMD EPYC).", "PBEsol relaxation of a bulk metal in the DFT code (1 atoms): 8 s on 8 vCPUs (AMD EPYC).", "PBEsol relaxation of a clean slab, 2 runs (64 atoms): 139 to 510 s each on 16 vCPUs (AMD EPYC, Intel Xeon).", "search for sites and paths on the learned potential PET-OMat-S v1.0.0 (65 atoms): 157 s on 8 vCPUs (AMD EPYC).", "PBEsol single points that steer the search in the DFT code, 6 runs (65 atoms): 207 to 976 s each on 16 vCPUs (AMD EPYC, Intel Xeon).", "search for sites and paths on the learned potential PET-OMAD-S v1.0.0, corrected to the DFT points so far, 2 runs (65 atoms): 322 to 419 s each on 8 vCPUs (AMD EPYC).", "PBEsol points that settle a minimum, and its search for lower states, in the DFT code, 3 runs (65 atoms): 494 to 626 s each on 16 vCPUs (AMD EPYC, Intel Xeon).", "PBEsol points that settle a saddle, and its search for lower states, in the DFT code, 2 runs (65 atoms): 1,011 to 1,075 s each on 16 vCPUs (Intel Xeon, Intel Xeon 6975P-C).", "PBEsol single point of a clean slab, with the search for lower states, in the DFT code (64 atoms): 562 s on 16 vCPUs (AMD EPYC).", "PBEsol states of a free atom in the DFT code (1 atoms): 14 s on 8 vCPUs (AMD EPYC).", "PBEsol single points for the adatom's vibrations in the DFT code, 2 runs (65 atoms): 348 to 451 s each on 16 vCPUs (AMD EPYC, Intel Xeon).", "single point of the clean slab, with no result as it ran out of memory: 2,282 s on 16 vCPUs (AMD EPYC 9755).", "r²SCAN+rVV10 single point of a clean slab, with the search for lower states, in the DFT code (64 atoms): 1,773 s on 32 vCPUs (AMD EPYC).", "r²SCAN+rVV10 states of a free atom in the DFT code (1 atoms): 43 s on 8 vCPUs (AMD EPYC).", "r²SCAN+rVV10 points that settle a minimum, and its search for lower states, in the DFT code, 2 runs (65 atoms): 2,701 to 7,050 s each on 16 vCPUs (AMD EPYC, Intel Xeon).", "r²SCAN+rVV10 points that settle a saddle, and its search for lower states, in the DFT code, 2 runs (65 atoms): 7,798 to 10,991 s each on 16 vCPUs (Intel Xeon).", "RPBE relaxation of a bulk metal in the DFT code (1 atoms): 9 s on 8 vCPUs (AMD EPYC).", "RPBE relaxation of a clean slab, 2 runs (64 atoms): 117 to 976 s each on 16 vCPUs (AMD EPYC, Intel Xeon).", "RPBE single point of a clean slab, with the search for lower states, in the DFT code (64 atoms): 598 s on 16 vCPUs (AMD EPYC).", "RPBE states of a free atom in the DFT code (1 atoms): 16 s on 8 vCPUs (AMD EPYC).", "RPBE points that settle a minimum, and its search for lower states, in the DFT code, 2 runs (65 atoms): 575 to 759 s each on 16 vCPUs (AMD EPYC, Intel Xeon).", "RPBE points that settle a saddle, and its search for lower states, in the DFT code, 2 runs (65 atoms): 655 to 1,221 s each on 16 vCPUs (AMD EPYC 9R45, Intel Xeon)."]}